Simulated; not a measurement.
{"formula": "InRhPuO6", "space_group": "P-31c", "property": "magnetic ground state among collinear orders", "method": {"name": "r²SCAN+U (U = 1 eV on Pu)", "program": "dft", "known_error": "Our tests don't give its error for the magnetic order of a compound of Np or Pu, and it can choose the wrong order, or give one to a crystal that really has none."}, "notes": ["The moments are spins alone, and a site's is that within a sphere whose radius is about 0.4 of its atom's shortest bond.", "The values with spin–orbit coupling rest on a further run, with no atom moved and the spins started along c. All the others leave it out. A small change in an actinide's spin doesn't show that the coupling matters little.", "The moments on plutonium are the spins alone, without the orbital moment, which opposes the spin and is usually as large or larger. The real moments on plutonium, and their order, may be quite different, or they may vanish."], "caution": "Some of these results are doubtful; see the notes after them.", "structure": {"cell": {"a": 5.219, "c": 9.476}, "sites": [["In", "2b", 0, 0, 0], ["Rh", "2c", "1/3", "2/3", 0.25], ["Pu", "2d", "2/3", "1/3", 0.25], ["O", "12i", 0.0123, 0.3497, 0.1304]], "relaxed_in": "r²SCAN+U (U = 1 eV on Pu)", "starting_structure": "a calculated one from the Alexandria database"}, "values": {"magnetic_order": "antiferromagnetic", "kind_of_order_is_decided_in_this_method": true, "net_moment_μB_per_formula_unit": 0.0, "site_moments_μB": {"Rh": [0.15, -0.15], "Pu": [2.44, -2.44], "O": [0.1, -0.1]}, "with_spin_orbit": {"sizes_of_spin_moments_μB": {"Rh": 0.13, "Pu": 2.22}}, "without_it_on_the_same_k_points": {"sizes_of_spin_moments_μB": {"Rh": 0.15, "Pu": 2.44}}, "list_of_orders": [{"order": "the ground state's order (spins opposed in none of the Pu–Pu pairs at 5.22 Å and all at 5.62 Å)", "energy_meV_per_magnetic_atom": -4.2}, {"order": "spins opposed in none of the Pu–Pu pairs at 5.22 Å and half at 5.62 Å", "energy_meV_per_magnetic_atom": -2.2}, {"order": "parallel spins", "energy_meV_per_magnetic_atom": 0}, {"order": "spins opposed in 2/3 of the Pu–Pu pairs at 5.22 Å and 2/3 at 5.62 Å", "energy_meV_per_magnetic_atom": 6.9}]}, "ground_state": {"method": "r²SCAN+U", "program": "dft", "energy_above_hull_meV_per_atom": 151}, "notes_on_the_results": {"notes": ["By their coarse meshes of k-points, the list's energies can be several meV off.", "Spins are parallel out to 5.22 Å, and opposed in all of the Pu–Pu pairs at 5.62 Å and in all at 7.67 Å. The spins form alternating (001) layers, 4.7 Å apart.", "This is the lowest state found from seven collinear starts. The list's distances and energies, per Pu, are from rougher runs with fewer k-points, on the structure relaxed from parallel spins. With the full k-points, and relaxed only where that promised a gain, this state lies 4.3 meV per Pu below parallel spins. Relaxing this order promised next to no gain, so its structure is the one to which the parallel start relaxed. The list leaves out further states, from +7.5 up.", "The electrons with a U may settle in several states, and this is the lowest that a search found in this cell. A run that starts from free atoms' orbitals, with high parallel spins, ends instead in a metal. That lies 30 meV per atom above the lowest state that a search of the orbitals finds, with both on a starting guess that a learned potential had relaxed and DFT hadn't."]}}